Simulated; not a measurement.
{"material": "amorphous Si₆₄Ge₃₆ oxide", "family": "silicate glasses and oxynitrides", "design": {"base": "Si", "second": "Ge", "second_percent": 36, "third": null, "third_percent": 0, "fourth": null, "fourth_percent": 0, "nitrogen": 0}, "nominal_atomic_percent": {"Ge": 12.0, "O": 66.67, "Si": 21.33}, "method": "One cell of this glass, which learned potentials quenched from the melt and DFT then relaxed. One cell's values scatter about the glass's. Springs kept the hot anions from pairing. So fast a quench leaves more disorder than a real glass has, and the composition may really crystallise or unmix. VASP then calculated the cells in r²SCAN+rVV10 at one k-point, without spin. A cell counts as relaxed if no force is over 0.15 eV/Å. A learned potential proposes how the ions follow a strain or a field, and directions in which it slides are pinned. That can leave one cell's modulus a fifth too high. The moduli are Voigt's averages, an upper bound. Neighbours are counted within 1.32 times the cation's usual distance to its three nearest anions, and their means are over the cations. The mean bond length averages each kind of bond's median. The formation energy is from the elements' crystals and molecules, whose runs had their own cutoff and k-meshes, with no correction. The electrons' responses are plain r²SCAN's. The spectrum is of independent electrons on a finer mesh, with the empty bands raised by HSE06's shift. Tauc's line is fitted where α is 30,000 to 200,000 per cm, and no gap is given where it ends well below the cells' lowest transitions. The index is at 633 nm, from ε∞ in a finite field, with that spectrum's dispersion.", "check_against_measurements": {"summary": "Against measurements on dense films and bulk glasses of oxides and oxynitrides, this method's mean error, and its root-mean-square error in a change, were: density 1% low and 5% (45 cases); Young's modulus 18% low and 21% (29 cases); index 1% high and 3% (34 cases); dielectric constant κ 3% low and 37% (76 cases); Tauc gap 13% low and 23% (31 cases, and 1 with no value). Over amorphous materials of all sorts, they were 1% high and 2% for 50 bond lengths, and 1% high and 13% for 53 coordination numbers. No formation energy or thermal conductivity was compared.", "properties": {"density": {"bar": "met", "least_change_taken_as_resolved": "12%"}, "Young's modulus": {"bar": "missed, with an error in a change of 21% (23% among films), against a bar of 11% and 64% for predicting no change", "least_change_taken_as_resolved": "26%"}, "refractive index": {"bar": "missed, with an error in a change of 4.1% among films, against a bar of 3.5% and 19% for predicting no change", "least_change_taken_as_resolved": "7%"}, "dielectric constant κ": {"bar": "missed, with an error in a change of 37% (45% among films), against a bar of 15% and 90% for predicting no change", "least_change_taken_as_resolved": "57%"}, "Tauc gap": {"bar": "missed, with an error in a change of 23%, against a bar of 9% and 39% for predicting no change", "least_change_taken_as_resolved": "26%"}, "mean bond length": {"bar": "missed, with an error in a change of 2.7% among films, against a bar of 2% and 22% for predicting no change", "least_change_taken_as_resolved": "4%"}, "mean coordination number": {"bar": "missed, with an error in a change of 13% (15% among films), against a bar of 10% and 69% for predicting no change", "least_change_taken_as_resolved": "17%"}}}, "atoms_in_the_cell": {"Ge": 12, "O": 66, "Si": 21}, "density_g_per_cm3": 2.773, "youngs_modulus_gpa": 62.52, "mean_coordination": 4.0, "mean_bond_length_angstrom": 1.668, "formation_energy_ev_per_atom": -2.513, "static_dielectric_constant": 4.406, "refractive_index": 1.522, "tauc_gap_ev": 5.608, "bulk_modulus_gpa": 34.296, "shear_modulus_gpa": 26.133, "electronic_dielectric_constant": 2.288, "hse06_gap_between_levels_at_gamma_ev": 5.944, "failures": [], "structure_from_the_learned_potential": {"cubic_cell_side_angstrom": 11.504, "positions_angstrom": {"Ge": [[5.593, 7.451, 4.893], [0.654, 6.979, 9.474], [8.526, 3.112, 10.154], [4.373, 2.165, 6.511], [11.331, 0.665, 7.865], [9.586, 8.099, 8.494], [2.604, 11.112, 6.422], [7.28, 10.125, 7.833], [9.418, 2.994, 7.188], [8.73, 1.36, 3.181], [9.916, 8.994, 11.456], [10.759, 4.794, 11.374]], "O": [[0.449, 3.882, 10.47], [11.465, 11.432, 4.243], [4.693, 3.457, 7.634], [7.177, 11.234, 6.51], [5.963, 2.916, 0.822], [8.915, 7.064, 5.345], [1.386, 6.166, 8.096], [0.988, 11.076, 7.143], [8.388, 1.498, 4.89], [4.292, 7.911, 3.8], [0.587, 1.694, 9.043], [9.457, 10.672, 11.328], [1.924, 4.968, 5.728], [1.92, 1.632, 3.149], [9.618, 3.473, 8.857], [9.278, 6.482, 7.909], [2.747, 4.054, 3.29], [4.037, 6.607, 1.63], [4.402, 3.482, 10.343], [8.655, 9.105, 7.416], [3.993, 5.654, 9.021], [4.601, 7.584, 10.749], [7.148, 1.35, 2.447], [6.805, 8.681, 5.331], [7.598, 10.932, 9.345], [5.774, 5.429, 0.072], [4.804, 7.331, 6.441], [9.064, 4.849, 3.654], [9.15, 4.136, 11.411], [7.616, 5.964, 1.992], [9.1, 4.447, 6.265], [0.217, 3.962, 7.632], [4.582, 2.151, 2.907], [2.395, 3.523, 8.77], [3.582, 0.8, 7.279], [7.875, 2.162, 7.32], [11.331, 8.333, 8.708], [9.922, 2.583, 2.736], [0.161, 4.372, 3.926], [6.899, 3.623, 9.951], [2.039, 6.429, 3.545], [0.138, 9.042, 0.379], [3.465, 8.181, 8.519], [6.523, 6.021, 4.416], [5.848, 1.802, 5.663], [10.533, 1.712, 6.689], [6.669, 3.785, 3.22], [3.562, 9.676, 6.486], [8.995, 8.38, 10.081], [8.733, 1.45, 10.569], [6.383, 7.904, 1.034], [9.174, 7.91, 1.068], [3.266, 2.504, 5.232], [9.356, 11.288, 2.782], [10.976, 4.849, 1.595], [10.121, 11.32, 8.806], [5.776, 9.298, 8.019], [11.156, 6.087, 6.123], [10.915, 6.348, 10.562], [2.092, 7.093, 10.432], [9.41, 9.652, 4.846], [2.165, 8.43, 2.065], [1.403, 10.841, 2.13], [2.494, 11.17, 4.679], [11.112, 9.189, 2.916], [7.932, 8.297, 3.183]], "Si": [[5.218, 6.871, 0.54], [3.183, 2.538, 3.62], [0.842, 9.332, 1.84], [3.887, 4.046, 8.922], [7.784, 7.554, 1.773], [7.316, 1.272, 6.084], [0.838, 3.28, 9.016], [9.563, 6.006, 6.374], [7.475, 5.165, 3.381], [10.329, 10.379, 3.717], [3.539, 7.071, 9.666], [0.831, 5.282, 6.871], [5.768, 3.899, 11.085], [8.991, 11.473, 9.99], [1.678, 4.959, 4.103], [1.433, 0.143, 3.547], [6.061, 2.55, 2.376], [10.371, 4.15, 2.955], [3.141, 7.339, 2.773], [8.316, 8.449, 4.744], [4.45, 8.649, 7.345]]}}, "structure_relaxed_by_dft": {"cubic_cell_side_angstrom": 11.466, "positions_angstrom": {"Ge": [[5.576, 7.414, 4.899], [0.642, 6.975, 9.455], [8.498, 3.097, 10.121], [4.365, 2.171, 6.487], [11.302, 0.642, 7.846], [9.537, 8.063, 8.467], [2.61, 11.073, 6.382], [7.239, 10.088, 7.805], [9.41, 2.977, 7.164], [8.709, 1.347, 3.159], [9.879, 8.938, 11.419], [10.721, 4.793, 11.344]], "O": [[0.456, 3.897, 10.432], [11.424, 11.407, 4.23], [4.685, 3.476, 7.596], [7.133, 11.19, 6.474], [5.951, 2.934, 0.823], [8.873, 7.039, 5.335], [1.363, 6.142, 8.087], [1.0, 11.022, 7.117], [8.374, 1.492, 4.869], [4.291, 7.881, 3.793], [0.578, 1.685, 9.026], [9.426, 10.618, 11.301], [1.936, 4.963, 5.717], [1.893, 1.653, 3.121], [9.607, 3.459, 8.837], [9.248, 6.435, 7.895], [2.769, 4.063, 3.28], [4.035, 6.586, 1.619], [4.375, 3.482, 10.304], [8.608, 9.06, 7.377], [3.973, 5.66, 8.992], [4.589, 7.596, 10.706], [7.128, 1.326, 2.422], [6.769, 8.661, 5.329], [7.562, 10.9, 9.314], [5.764, 5.432, 0.041], [4.78, 7.28, 6.443], [9.043, 4.832, 3.65], [9.113, 4.124, 11.386], [7.563, 5.935, 2.006], [9.067, 4.417, 6.231], [0.202, 3.938, 7.585], [4.564, 2.124, 2.893], [2.381, 3.521, 8.708], [3.585, 0.795, 7.253], [7.869, 2.133, 7.312], [11.283, 8.331, 8.683], [9.901, 2.57, 2.715], [0.177, 4.341, 3.925], [6.873, 3.613, 9.9], [2.026, 6.424, 3.529], [0.144, 8.994, 0.366], [3.409, 8.178, 8.488], [6.499, 5.976, 4.441], [5.841, 1.823, 5.634], [10.516, 1.685, 6.656], [6.654, 3.744, 3.238], [3.566, 9.634, 6.421], [8.935, 8.334, 10.054], [8.718, 1.441, 10.553], [6.376, 7.893, 1.023], [9.161, 7.845, 1.079], [3.238, 2.486, 5.215], [9.325, 11.232, 2.757], [10.955, 4.845, 1.6], [10.09, 11.256, 8.782], [5.739, 9.256, 8.013], [11.117, 6.072, 6.091], [10.858, 6.355, 10.542], [2.077, 7.077, 10.42], [9.387, 9.625, 4.847], [2.179, 8.42, 2.051], [1.384, 10.818, 2.105], [2.497, 11.147, 4.637], [11.085, 9.149, 2.91], [7.904, 8.271, 3.186]], "Si": [[5.21, 6.867, 0.526], [3.17, 2.535, 3.6], [0.845, 9.301, 1.822], [3.867, 4.053, 8.883], [7.76, 7.522, 1.781], [7.299, 1.268, 6.062], [0.828, 3.273, 8.982], [9.526, 5.976, 6.352], [7.448, 5.131, 3.395], [10.299, 10.34, 3.707], [3.515, 7.074, 9.639], [0.827, 5.269, 6.846], [5.747, 3.897, 11.037], [8.958, 11.424, 9.966], [1.685, 4.952, 4.093], [1.421, 0.161, 3.519], [6.042, 2.528, 2.368], [10.349, 4.134, 2.953], [3.141, 7.322, 2.761], [8.285, 8.431, 4.748], [4.419, 8.614, 7.322]]}}, "run_times": ["melt and quench on the learned potential PET-MAD-S 1.6 (with VASP's single points, to correct its pressure), 4 runs (99 atoms): 6,201 to 7,591 s each on 4 vCPUs (AMD EPYC).", "r²SCAN+rVV10 relaxation in VASP, 6 runs (99 to 102 atoms): 519 to 1,653 s each on 16 vCPUs (AMD EPYC, Intel Xeon).", "r²SCAN response to a field in VASP, 4 runs (99 to 102 atoms): 1,410 to 2,679 s each on 16 vCPUs (AMD EPYC).", "r²SCAN+rVV10 force constants in VASP, 4 runs (99 to 102 atoms): 1,139 to 3,195 s each on 16 vCPUs (AMD EPYC, Intel Xeon).", "r²SCAN+rVV10 elastic constants in VASP, 6 runs (99 to 102 atoms): 1,441 to 4,283 s each on 16 vCPUs (AMD EPYC, Intel Xeon).", "HSE06 levels in VASP, 4 runs (99 to 102 atoms): 247 to 324 s each on 16 vCPUs (AMD EPYC).", "r²SCAN optical spectrum in VASP, 4 runs (99 to 102 atoms): 504 to 1,074 s each on 16 vCPUs (AMD EPYC).", "melt and quench on the learned potential PET-MAD-S 1.6, 2 runs (102 atoms): 4,844 to 5,424 s each on 4 vCPUs (Intel Xeon)."]}